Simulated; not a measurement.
{"formula": "Sr2CaO3", "space_group": "Fddd", "property": "infrared spectrum", "method": {"name": "r²SCAN, from the harmonic vibrations at Γ and the Born charges", "program": "dft", "known_error": "In our tests of r²SCAN on 200 measured infrared and Raman lines of 41 crystals, half of the frequencies were within 1.6% and nine in ten within 7%, soft ones worst, but no intensity was compared with a measurement."}, "notes": ["By symmetry, the optical modes are 7Ag + 8B1g + 11B2g + 10B3g, seen in Raman spectra alone; 7B1u + 10B2u + 9B3u, seen in infrared spectra alone; and 7Au, seen in neither.", "Only a few kinds of bond are examined in naming a mode's motion, so it may also stretch others.", "The lines are at their harmonic, transverse frequencies. Stability away from Γ wasn't calculated. Intensities are areas, averaged over directions and for a mole of the formula as it's written. A relative one has the largest as 100, and is null where symmetry forbids the line. Brackets give the direction of the field that is absorbed. Only the main shares of the kinetic energy are given.", "The remaining notes are on the crystal's structure and ground state.", "The gap in r²SCAN is typically 20 to 30% too narrow, by our tests."], "caution": "Some of these results are doubtful; see the notes after them.", "values": {"infrared_active_lines": 26, "strongest_line_cm-1": 217, "its_intensity_km_per_mol": 1067, "total_intensity_km_per_mol": 3920, "highest_polar_longitudinal_frequency_cm-1": 507, "lines": [{"frequency_cm-1": 94, "symmetry": "B3g", "relative_intensity": null, "raman_active": true, "kinetic_energy": "Sr 91%"}, {"frequency_cm-1": 97, "symmetry": "B2u (∥ b)", "relative_intensity": 0, "raman_active": false, "kinetic_energy": "Sr 71%, Ca 24%"}, {"frequency_cm-1": 102, "symmetry": "B2g", "relative_intensity": null, "raman_active": true, "kinetic_energy": "Sr 91%"}, {"frequency_cm-1": 107, "symmetry": "B3u (∥ a)", "relative_intensity": 0, "raman_active": false, "kinetic_energy": "Sr 87%"}, {"frequency_cm-1": 120, "symmetry": "B3g", "relative_intensity": null, "raman_active": true, "kinetic_energy": "Sr 95%"}, {"frequency_cm-1": 123, "symmetry": "B3u (∥ a)", "relative_intensity": 0, "raman_active": false, "kinetic_energy": "Sr 93%"}, {"frequency_cm-1": 124, "symmetry": "B2g", "relative_intensity": null, "raman_active": true, "kinetic_energy": "Sr 80%, Ca 19%"}, {"frequency_cm-1": 126, "symmetry": "B2u (∥ b)", "relative_intensity": 0, "raman_active": false, "kinetic_energy": "Sr 76%, Ca 22%"}, {"frequency_cm-1": 128, "symmetry": "B1g", "relative_intensity": null, "raman_active": true, "kinetic_energy": "Sr 94%"}, {"frequency_cm-1": 132, "symmetry": "Ag", "relative_intensity": null, "raman_active": true, "kinetic_energy": "Sr 95%"}, {"frequency_cm-1": 132, "symmetry": "Au", "relative_intensity": null, "raman_active": false, "kinetic_energy": "Sr 95%"}, {"frequency_cm-1": 142, "symmetry": "B2g", "relative_intensity": null, "raman_active": true, "kinetic_energy": "Sr 79%, Ca 20%"}, {"frequency_cm-1": 142, "symmetry": "B3u (∥ a)", "relative_intensity": 0, "raman_active": false, "kinetic_energy": "Sr 73%, Ca 25%"}, {"frequency_cm-1": 151, "symmetry": "B3g", "relative_intensity": null, "raman_active": true, "kinetic_energy": "Sr 66%, Ca 28%"}, {"frequency_cm-1": 154, "symmetry": "B1u (∥ c)", "relative_intensity": 0, "raman_active": false, "kinetic_energy": "Sr 67%, Ca 33%"}, {"frequency_cm-1": 154, "symmetry": "B1g", "relative_intensity": null, "raman_active": true, "kinetic_energy": "Sr 83%"}, {"frequency_cm-1": 159, "symmetry": "B3g", "relative_intensity": null, "raman_active": true, "kinetic_energy": "Sr 97%"}, {"frequency_cm-1": 163, "symmetry": "Au", "relative_intensity": null, "raman_active": false, "kinetic_energy": "Sr 89%"}, {"frequency_cm-1": 180, "symmetry": "Ag", "relative_intensity": null, "raman_active": true, "kinetic_energy": "Sr 97%"}, {"frequency_cm-1": 187, "symmetry": "B3u (∥ a)", "relative_intensity": 0, "raman_active": false, "kinetic_energy": "Ca 69%, Sr 27%"}, {"frequency_cm-1": 188, "symmetry": "B2u (∥ b)", "relative_intensity": 2, "raman_active": false, "kinetic_energy": "Sr 87%"}, {"frequency_cm-1": 191, "symmetry": "B1g", "relative_intensity": null, "raman_active": true, "kinetic_energy": "Ca 81%"}, {"frequency_cm-1": 195, "symmetry": "B2g", "relative_intensity": null, "raman_active": true, "kinetic_energy": "Sr 64%, Ca 33%"}, {"frequency_cm-1": 199, "symmetry": "B2u (∥ b)", "relative_intensity": 0, "raman_active": false, "kinetic_energy": "Ca 56%, Sr 41%"}, {"frequency_cm-1": 205, "symmetry": "B1u (∥ c)", "relative_intensity": 26, "raman_active": false, "kinetic_energy": "Sr 54%, O 27%, Ca 19%"}, {"frequency_cm-1": 211, "symmetry": "B3u (∥ a)", "relative_intensity": 97, "raman_active": false, "kinetic_energy": "O 82%, Sr 15%", "motion": "stretches Sr–O and Ca–O"}, {"frequency_cm-1": 213, "symmetry": "B3g", "relative_intensity": null, "raman_active": true, "kinetic_energy": "Ca 78%", "motion": "stretches Ca–O"}, {"frequency_cm-1": 216, "symmetry": "Au", "relative_intensity": null, "raman_active": false, "kinetic_energy": "Ca 76%", "motion": "stretches Ca–O"}, {"frequency_cm-1": 217, "symmetry": "B2u (∥ b)", "relative_intensity": 100, "raman_active": false, "kinetic_energy": "O 81%, Sr 17%", "motion": "stretches Sr–O"}, {"frequency_cm-1": 218, "symmetry": "B2g", "relative_intensity": null, "raman_active": true, "kinetic_energy": "Ca 50%, Sr 40%", "motion": "stretches Ca–O"}, {"frequency_cm-1": 224, "symmetry": "B1u (∥ c)", "relative_intensity": 83, "raman_active": false, "kinetic_energy": "O 56%, Ca 32%", "motion": "stretches Ca–O"}, {"frequency_cm-1": 229, "symmetry": "B3u (∥ a)", "relative_intensity": 1, "raman_active": false, "kinetic_energy": "O 87%", "motion": "stretches Ca–O and Sr–O"}, {"frequency_cm-1": 231, "symmetry": "B3g", "relative_intensity": null, "raman_active": true, "kinetic_energy": "O 91%", "motion": "stretches Sr–O and Ca–O"}, {"frequency_cm-1": 234, "symmetry": "Ag", "relative_intensity": null, "raman_active": true, "kinetic_energy": "Ca 78%, O 15%", "motion": "stretches Ca–O"}, {"frequency_cm-1": 247, "symmetry": "B2u (∥ b)", "relative_intensity": 5, "raman_active": false, "kinetic_energy": "O 73%", "motion": "stretches Sr–O and Ca–O"}, {"frequency_cm-1": 248, "symmetry": "B3g", "relative_intensity": null, "raman_active": true, "kinetic_energy": "O 62%, Ca 26%", "motion": "stretches Ca–O and Sr–O"}, {"frequency_cm-1": 249, "symmetry": "B2g", "relative_intensity": null, "raman_active": true, "kinetic_energy": "Ca 40%, O 34%, Sr 25%", "motion": "stretches Ca–O"}, {"frequency_cm-1": 253, "symmetry": "B3u (∥ a)", "relative_intensity": 2, "raman_active": false, "kinetic_energy": "O 99%", "motion": "stretches Sr–O and Ca–O"}, {"frequency_cm-1": 255, "symmetry": "B1g", "relative_intensity": null, "raman_active": true, "kinetic_energy": "O 96%", "motion": "stretches Sr–O"}, {"frequency_cm-1": 259, "symmetry": "B2u (∥ b)", "relative_intensity": 0, "raman_active": false, "kinetic_energy": "O 52%, Ca 32%, Sr 16%", "motion": "stretches Ca–O"}, {"frequency_cm-1": 261, "symmetry": "B2g", "relative_intensity": null, "raman_active": true, "kinetic_energy": "O 87%", "motion": "stretches Ca–O and Sr–O"}, {"frequency_cm-1": 264, "symmetry": "Ag", "relative_intensity": null, "raman_active": true, "kinetic_energy": "O 100%", "motion": "stretches Sr–O and Ca–O"}, {"frequency_cm-1": 269, "symmetry": "Au", "relative_intensity": null, "raman_active": false, "kinetic_energy": "O 95%", "motion": "stretches Sr–O and Ca–O"}, {"frequency_cm-1": 273, "symmetry": "B3u (∥ a)", "relative_intensity": 1, "raman_active": false, "kinetic_energy": "Ca 61%, Sr 32%"}, {"frequency_cm-1": 279, "symmetry": "B2g", "relative_intensity": null, "raman_active": true, "kinetic_energy": "O 85%", "motion": "stretches Sr–O"}, {"frequency_cm-1": 284, "symmetry": "B3g", "relative_intensity": null, "raman_active": true, "kinetic_energy": "O 47%, Ca 36%, Sr 17%"}, {"frequency_cm-1": 286, "symmetry": "B1u (∥ c)", "relative_intensity": 6, "raman_active": false, "kinetic_energy": "O 99%", "motion": "stretches Sr–O"}, {"frequency_cm-1": 286, "symmetry": "B2u (∥ b)", "relative_intensity": 0, "raman_active": false, "kinetic_energy": "O 80%"}, {"frequency_cm-1": 289, "symmetry": "B1g", "relative_intensity": null, "raman_active": true, "kinetic_energy": "O 98%", "motion": "stretches Sr–O"}, {"frequency_cm-1": 300, "symmetry": "Au", "relative_intensity": null, "raman_active": false, "kinetic_energy": "O 99%", "motion": "stretches Sr–O"}, {"frequency_cm-1": 303, "symmetry": "B2g", "relative_intensity": null, "raman_active": true, "kinetic_energy": "O 85%"}, {"frequency_cm-1": 313, "symmetry": "Ag", "relative_intensity": null, "raman_active": true, "kinetic_energy": "O 86%", "motion": "stretches Sr–O"}, {"frequency_cm-1": 314, "symmetry": "B3g", "relative_intensity": null, "raman_active": true, "kinetic_energy": "O 84%", "motion": "stretches Sr–O"}, {"frequency_cm-1": 323, "symmetry": "B3g", "relative_intensity": null, "raman_active": true, "kinetic_energy": "O 95%", "motion": "stretches Sr–O"}, {"frequency_cm-1": 325, "symmetry": "B2g", "relative_intensity": null, "raman_active": true, "kinetic_energy": "O 98%", "motion": "stretches Sr–O"}, {"frequency_cm-1": 327, "symmetry": "B2u (∥ b)", "relative_intensity": 12, "raman_active": false, "kinetic_energy": "O 89%", "motion": "stretches Sr–O"}, {"frequency_cm-1": 330, "symmetry": "B3u (∥ a)", "relative_intensity": 20, "raman_active": false, "kinetic_energy": "O 92%", "motion": "stretches Sr–O"}, {"frequency_cm-1": 336, "symmetry": "B2u (∥ b)", "relative_intensity": 3, "raman_active": false, "kinetic_energy": "O 97%", "motion": "stretches Sr–O"}, {"frequency_cm-1": 345, "symmetry": "B1g", "relative_intensity": null, "raman_active": true, "kinetic_energy": "O 100%", "motion": "stretches Sr–O"}, {"frequency_cm-1": 346, "symmetry": "B1u (∥ c)", "relative_intensity": 2, "raman_active": false, "kinetic_energy": "O 100%", "motion": "stretches Sr–O"}, {"frequency_cm-1": 356, "symmetry": "B2g", "relative_intensity": null, "raman_active": true, "kinetic_energy": "O 86%", "motion": "stretches Sr–O"}, {"frequency_cm-1": 373, "symmetry": "B1u (∥ c)", "relative_intensity": 2, "raman_active": false, "kinetic_energy": "O 99%", "motion": "stretches Sr–O"}, {"frequency_cm-1": 381, "symmetry": "Ag", "relative_intensity": null, "raman_active": true, "kinetic_energy": "O 99%", "motion": "stretches Sr–O"}, {"frequency_cm-1": 418, "symmetry": "Au", "relative_intensity": null, "raman_active": false, "kinetic_energy": "O 99%", "motion": "stretches Sr–O and Ca–O"}, {"frequency_cm-1": 424, "symmetry": "Ag", "relative_intensity": null, "raman_active": true, "kinetic_energy": "O 100%", "motion": "stretches Sr–O"}, {"frequency_cm-1": 438, "symmetry": "B1g", "relative_intensity": null, "raman_active": true, "kinetic_energy": "O 97%", "motion": "stretches Sr–O"}, {"frequency_cm-1": 443, "symmetry": "B1u (∥ c)", "relative_intensity": 2, "raman_active": false, "kinetic_energy": "O 100%", "motion": "stretches Sr–O"}, {"frequency_cm-1": 458, "symmetry": "B1g", "relative_intensity": null, "raman_active": true, "kinetic_energy": "O 89%", "motion": "stretches Sr–O"}, {"frequency_cm-1": 486, "symmetry": "Au", "relative_intensity": null, "raman_active": false, "kinetic_energy": "O 84%", "motion": "stretches Sr–O"}]}, "structure": {"origin_choice": 2, "cell": {"a": 7.134, "b": 10.085, "c": 21.387}, "sites": [["Sr", "16g", 0.125, 0.125, 0.041], ["Sr", "16g", 0.125, 0.125, 0.3761], ["Ca", "16g", 0.125, 0.125, 0.5419], ["O", "16e", 0.386, 0.125, 0.125], ["O", "32h", 0.1197, 0.3693, 0.7109]], "relaxed_in": "r²SCAN", "starting_structure": "a calculated one from the Alexandria database"}, "ground_state": {"method": "r²SCAN", "program": "dft", "energy_above_hull_meV_per_atom": 26, "magnetic_order": "none"}, "notes_on_the_results": {"notes": ["The second strongest line, at 211 cm⁻¹, is 97% as strong as the strongest, so a small error could make them change places.", "The Born charges, as means over directions and each element's atoms, are 2.43 for Sr, 2.32 for Ca and −2.39 for O."]}, "run_times": {"this_property": ["r²SCAN DFPT Γ-point phonons, permittivity and Born charges with their ground state (24 atoms, 32 k-points, further k-points of its own for the field's response): 2.1 min on 4 vCPUs (AMD EPYC 9R45)."]}}